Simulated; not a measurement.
{"formula": "MoNCl3", "space_group": "P-1", "property": "orbital make-up of the electronic states", "method": {"name": "r²SCAN+rVV10, with Löwdin's projections of the states", "program": "our DFT code", "known_error": "In our tests on 61 crystals, our DFT code and VASP agreed within 0.05 eV on a centre and 1 point on a share nine times in ten, but another choice of orbitals often changes a share by 10 to 60% of itself, and typically moves a centre by 0.1 eV, or by 0.3 for an early metal's d and 0.7 for a metal's p."}, "notes": ["Our DFT code projects the states on free atoms' orbitals, made orthogonal by Löwdin's method, and our own script averages over energy, so counts and shares are approximate.", "A shell's centre is the mean energy of the middle 80% of its filled states, over all its element's atoms, and its marks are the means around their 10% and 90% points. Its count includes its share of the bonds, so a formally empty shell has one too.", "What a shell has below the lowest energy that is counted, as in the 2s bands of N, O and F, is left out, so its count can be short.", "Energies are from the valence-band top, and states are counted down to −12 eV. A shell may have gaps between its marks, so its centre is a mean and needn't be a level. Weight in a distant band can pull a mark far out, and the centre too.", "The shares of the highest filled and the lowest empty state are means over any states that are degenerate with them. Those within 0.3 eV can differ, since a flatter band nearby can outweigh that state.", "The rest of the states lies in shells that aren't named, such as most elements' outer s, or in no orbital, as between the atoms. Most metals' empty p shells aren't projected on, so their neighbours' counts and shares take in part of that weight.", "The remaining notes are on the crystal's structure and ground state.", "The gap of a halide in r²SCAN+rVV10 is typically 25 to 35% too narrow, by our tests."], "values": {"filled_shells": {"Mo 4d": {"electrons_per_atom": 3.9, "centre_eV": -3.31, "lower_mark_eV": -4.6, "upper_mark_eV": -1.5}, "N 2p": {"electrons_per_atom": 3.6, "centre_eV": -2.75, "lower_mark_eV": -4.5, "upper_mark_eV": -0.4}, "Cl 3p": {"electrons_per_atom": 5.3, "centre_eV": -1.64, "lower_mark_eV": -3.6, "upper_mark_eV": -0.3}}, "shares_within_0.3_eV_of_the_valence_band_top_percent": {"Cl 3p": 77, "N 2p": 18, "Mo 4d": 4, "the rest": 1}, "shares_within_0.3_eV_of_the_conduction_band_bottom_percent": {"Mo 4d": 62, "Cl 3p": 35, "the rest": 2}, "shares_of_the_highest_filled_state_percent": {"Cl 3p": 77, "N 2p": 18, "Mo 4d": 4, "the rest": 1}, "shares_of_the_lowest_empty_state_percent": {"Mo 4d": 65, "Cl 3p": 33, "the rest": 2}}, "structure": {"cell": {"a": 7.739, "b": 8.116, "c": 9.103, "alpha": 98.79, "beta": 107.49, "gamma": 110.38}, "sites": [["Mo", "2i", 0.0167, 0.0608, 0.228], ["Mo", "2i", 0.1339, 0.3611, 0.6324], ["N", "2i", 0.0654, 0.2177, 0.3942], ["N", "2i", 0.0633, 0.1723, 0.692], ["Cl", "2i", 0.0794, 0.2371, 0.0559], ["Cl", "2i", 0.1928, 0.6519, 0.4824], ["Cl", "2i", 0.2261, 0.5831, 0.8602], ["Cl", "2i", 0.3157, 0.037, 0.2959], ["Cl", "2i", 0.324, 0.0464, 0.8838], ["Cl", "2i", 0.451, 0.403, 0.6611]], "relaxed_in": "r²SCAN+rVV10", "starting_structure": "a measured one from the Crystallography Open Database"}, "ground_state": {"method": "r²SCAN+rVV10", "program": "our DFT code", "energy_above_hull_meV_per_atom": 123, "magnetic_order": "none"}, "run_times": {"this_property": ["Our DFT code, r²SCAN+rVV10 single point with density of states (20 atoms, 48 k-points, 504-point k-mesh for the density of states): 78 s on 16 vCPUs (AMD EPYC)."]}}